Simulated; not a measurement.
{"formula": "Eu2Os2Si2B", "space_group": "C2/m", "property": "electric field gradients and quadrupole couplings", "method": {"name": "r²SCAN", "program": "dft", "known_error": "These runs use the DFT code's usual PAW data, as the ground state did."}, "notes": ["The gradients are for atoms at rest. Vzz is the tensor's principal value of largest size. A coupling is the size of eQVzz/h, for the isotope's tabulated quadrupole moment Q (Stone, IAEA, INDC(NDS)-0833, 2021).", "Spin–orbit coupling is left out, which can move the gradients at and beside Eu and Os. In our tests it moved some heavy elements' by next to nothing, and Bi's in Bi₂Se₃ by over half.", "We haven't compared a gradient at Eu with measurement, so the known error doesn't cover it.", "We haven't compared a gradient at Os with measurement, so the known error doesn't cover it.", "The gradients are those of the magnetic state, whose order, uneven filling of the orbitals or slight distortion can give a site a gradient or an asymmetry that the structure's symmetry forbids. Where it makes a site's atoms differ, the largest is given. An NQR line leaves out the hyperfine field of that order, which would split it.", "The remaining notes are on the crystal's structure and ground state.", "r²SCAN puts Eu's filled 4f levels too high, which narrows the gap of a compound of divalent Eu or closes it, and its volume can be 5% too small. It also binds trivalent Eu too weakly, by about 0.6 eV for each Eu atom beyond its usual error, in our test against measurement.", "r²SCAN can choose the wrong magnetic order in a metal."], "caution": "Some of these results are doubtful; see the notes after them.", "values": {"sites": {"Eu": {"Vzz_1e21_V_per_m2": -5.34, "asymmetry": 0.21, "isotope": "151Eu", "quadrupole_coupling_size_MHz": 117, "highest_NQR_line_MHz": 34.7}, "Os": {"Vzz_1e21_V_per_m2": 8.09, "asymmetry": 0.47, "Vzz_axis": "at 34° to its shortest bond (to B)", "isotope": "189Os", "quadrupole_coupling_size_MHz": 168, "highest_NQR_line_MHz": 87.2}, "Si": {"Vzz_1e21_V_per_m2": 4.71, "asymmetry": 0.76}, "B": {"Vzz_1e21_V_per_m2": -2.19, "asymmetry": 0.28, "isotope": "11B", "quadrupole_coupling_size_MHz": 2.15, "highest_NQR_line_MHz": 1.09}}}, "structure": {"cell": {"a": 11.24, "b": 4.21, "c": 7.29, "beta": 130.44}, "sites": [["Eu", "4i", 0.4304, 0, 0.1701], ["Os", "4i", 0.2091, 0, 0.3228], ["Si", "4i", 0.1673, 0, 0.6061], ["B", "2a", 0, 0, 0]], "relaxed_in": "r²SCAN", "starting_structure": "a guess, made by putting other elements into another crystal's structure, and relaxing or resizing it with learned potentials"}, "ground_state": {"method": "r²SCAN", "program": "dft", "energy_above_hull_meV_per_atom": 0, "magnetic_order": "antiferromagnetic", "kind_of_order_is_decided_in_this_method": false}, "notes_on_the_results": {"notes": ["By Löwdin's projections in the DFT code, Os's d orbitals hold 7.09 electrons, and dxy + dx²−y² − (dxz + dyz)/2 − dz² is −0.02, with z along the axis of Vzz. These counts move charge from anions to cations, so they compare only between sites with like neighbours, and to about 0.03 electron. A positive imbalance makes Vzz more positive, but uneven p orbitals, which aren't counted, often outweigh it.", "At Eu, Si and B, a coarser mesh of k-points may change the gradient by up to a quarter, or by 0.04 × 10²¹ V/m² where it is small.", "The remaining notes are on the crystal's structure and ground state.", "The magnetic order is undecided, since the lowest states are too close to rank with confidence.", "Spin–orbit coupling takes the ground state's density of states at the Fermi level from 0.93 to 1.15 per eV per atom. So large a change may come from a sharp peak, and is then unreliable."]}, "run_times": {"this_property": ["r²SCAN single point with electric field gradients (14 atoms, 720 k-points, spin-polarised): 92 s on 16 vCPUs (Intel Xeon).", "r²SCAN single point with electric field gradients on a coarser k-mesh as a check (14 atoms, 320 k-points, spin-polarised): 51 s on 16 vCPUs (Intel Xeon).", "r²SCAN single point (14 atoms, 360 k-points, spin-polarised): 31 s on 16 vCPUs (AMD EPYC).", "Together these used 46 vCPU-minutes."]}}